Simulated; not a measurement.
{"formula": "CuCrZrS4", "space_group": "Cm", "property": "relaxed structure and formation energy", "method": {"name": "r²SCAN", "program": "dft", "known_error": "On compounds other than oxides and halides in our tests, it missed measured formation enthalpies by 0.06 eV per atom and volumes by 1.6% on average. Its competing phases and elements may have used any of our builds. Put on one zero, their energies agreed within 0.13 meV per atom in nine of ten, but about one magnetic run in fifty ended in another state."}, "notes": ["The hull is built from a list of measured and predicted phases of these elements, in the same method. Most of those were relaxed by a learned potential and then loosely by DFT, which in a few left the potential's cell as it was.", "In our tests the cohesive energies of 22 transition metals missed by 0.4 eV per atom on average, and a compound carries its elements' errors in proportion.", "A label such as S1 counts that element's sites, in the structure's order.", "The formation energy is relative to fcc Cu, antiferromagnetic bcc Cr, ω-Zr (lower in r²SCAN than its usual form) and orthorhombic S₈.", "Its gap is called direct or indirect in the zone of the magnetic cell, which is twice as large as the crystal's primitive cell and folds its bands.", "r²SCAN can choose the wrong magnetic order, or give one to a crystal that really has none."], "caution": "Some of these results are doubtful; see the notes after them.", "values": {"formation_energy_eV_per_atom": -1.191, "energy_above_hull_meV_per_atom": 52, "cohesive_energy_eV_per_atom": 4.75, "band_gap_eV": 0.81, "gap_is_direct": false, "least_direct_gap_eV": 1.03, "density_g_per_cm3": 4.03, "volume_Å3_per_atom": 19.74, "magnetic_order": "antiferromagnetic", "kind_of_order_is_decided_in_this_method": true, "net_moment_μB_per_formula_unit": 0.0, "dimensions_of_bonding": 3, "is_polar": true, "nearest_neighbours_Å": {"Cu–S": 2.2, "Cr–S": 2.41, "Zr–S": 2.52}, "neighbours": {"Cu": "4 S (1 at 2.20, 1 at 2.32 and 2 at 2.35 Å) and 1 Cr at 2.70 Å [CuS₄, with angles of 95, 100, 120 and 122°]", "Cr": "6 S (3 at 2.41, 1 at 2.48 and 2 at 2.54 Å) and 1 Cu at 2.70 Å [CrS₆ octahedron, angles 86 to 97°]", "Zr": "6 S at 2.52 to 2.60 Å [ZrS₆ octahedron, angles 85 to 93°]", "S1": "1 Cu at 2.32 Å, 1 Cr at 2.48 Å and 2 Zr at 2.57 Å", "S2": "1 Cr at 2.41 Å and 2 Zr at 2.52 Å", "S3": "2 Cu at 2.35 Å, 2 Cr at 2.54 Å and 1 Zr at 2.55 Å", "S4": "1 Cu at 2.20 Å, 2 Cr at 2.41 Å and 1 Zr at 2.60 Å"}, "shortest_distances_of_other_pairs_Å": {"Cr–Zr": 3.55, "Cu–Cu": 3.6, "Cr–Cr": 3.6, "Zr–Zr": 3.6}, "lowest_mixture_of_other_formulas": [{"formula": "CuCr2S4", "space_group": "Fd-3m", "share_of_atoms": 0.5, "formation_energy_eV_per_atom": -0.89, "structure_is_from": "the Materials Project"}, {"formula": "CuZr2S4", "space_group": "Fd-3m", "share_of_atoms": 0.5, "formation_energy_eV_per_atom": -1.546, "structure_is_from": "the Materials Project"}], "energy_above_that_mixture_meV_per_atom": 27}, "structure": {"cell": {"a": 16.245, "b": 3.599, "c": 6.189, "beta": 130.21}, "sites": [["Cu", "2a", 0, 0, 0], ["Cr", "2a", 0.2179, 0, 0.3703], ["Zr", "2a", 0.712, 0, 0.8662], ["S", "2a", 0.0973, 0, 0.4848], ["S", "2a", 0.3265, 0, 0.2308], ["S", "2a", 0.5959, 0, 0.0099], ["S", "2a", 0.8229, 0, 0.698]], "relaxed_in": "r²SCAN", "before_relaxation": {"source": "a calculated one from the Materials Project", "space_group": "Cm", "cell": {"a": 13.081, "b": 3.587, "c": 6.079, "beta": 117.24}, "sites": [["Cu", "2a", 0, 0, 0], ["Cr", "2a", 0.2597, 0, 0.2839], ["Zr", "2a", 0.7422, 0, 0.7284], ["S", "2a", 0.1161, 0, 0.4433], ["S", "2a", 0.3685, 0, 0.0486], ["S", "2a", 0.6402, 0, 0.0113], ["S", "2a", 0.8822, 0, 0.5513]]}}, "notes_on_the_results": {"notes": ["DFT reaches this structure both by itself and after a learned potential has taken the relaxation's first steps. No distortion of lower symmetry was looked for, except any that an order of spins or orbitals brings, so the crystal may be unstable against one.", "The crystal's relaxation moved far from the starting structure.", "Through its 4 S, Cu shares a face with 1 Cr, and corners with 2 Cu (Cu–S–Cu 100°), 4 Cr and 5 Zr. Through its 6 S, Cr shares a face with 1 Cu, edges with 2 Cr and 4 Zr, and corners with 4 Cu. Through its 6 S, Zr shares edges with 4 Cr and 2 Zr, and corners with 5 Cu.", "The crystal lies 52 meV per atom above another structure of this formula, one from the Materials Project in space group Imma. That structure has a formation energy of −1.243 eV per atom and 18.8 Å³ per atom, and is listed with 14 atoms in its primitive cell. On its own mesh of k-points, that structure's gap is 0.3 eV in r²SCAN (a full calculation may find another magnetic order, and a gap that differs by about 1 eV).", "Without a U, the gap in r²SCAN of a compound with moments on an open d shell can be several times too narrow."]}, "run_times": {"relaxation_and_ground_state": ["The learned potential PET-OMat, first guess at the structure, which DFT may not use (7 atoms): 10 s on 4 vCPUs (AMD EPYC).", "r²SCAN single point, 14 runs: from 10 s (7 atoms, 80 k-points, light settings) to 46 s (7 atoms, 270 k-points, spin-polarised) on 4 vCPUs, summing to 5.9 min.", "r²SCAN single point, 8 runs (spin-polarised): from 6 s (14 atoms, 40 k-points, light settings) to 26 s (14 atoms, 120 k-points, light settings) on 16 vCPUs, summing to 2.2 min.", "r²SCAN relaxation, 2 runs (7 atoms, spin-polarised): 4 s (80 k-points, 2 steps) and 18 s (128 k-points, 7 steps) on 16 vCPUs.", "r²SCAN relaxation (7 atoms, 64 k-points, spin-polarised, 11 steps): 79 s on 4 vCPUs (Intel Xeon).", "r²SCAN single point with band energies, 2 runs (14 atoms, 144 k-points, spin-polarised): 20 s (bands at 32 k-points) and 59 s (bands at 156 k-points) on 16 vCPUs (Intel Xeon).", "Together these used 92 vCPU-minutes."]}}